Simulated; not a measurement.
{"material": "In(101) on Ti-ended Ti₅Si₃(10−11) (Mn₅Si₃ structure)", "family": "metal films on silicides and a germanide", "design": {"metal": "In(101)", "substrate": "Ti5Si3(10-11):Ti"}, "interface": "In(101) on Ti-ended Ti₅Si₃(10−11) (Mn₅Si₃ structure)", "metal_structure": "body-centred tetragonal", "model": "A clean film on a clean face, at 0 K. It is strained to a common cell with at least six of its atoms to a layer, and never to a smaller one or a multiple of that, even where the two lattices match, so it usually meets the face at many different sites. The work of adhesion is the work to part them, or twice the metal's surface energy if that is less. The contact angle follows from it by the Young–Dupré equation.", "method": "r²SCAN+rVV10 with PAW at 450 eV, in the DFT code. The learned potential PET-MAD searched for the face's reconstruction and the film's placing, and DFT relaxed the lowest that it found, with the ceramic's lower half held and the film's outer layers rigid. There is no dipole correction. Each material's crystal and surface energy, and an insulator's band edges, were calculated once beforehand, and aren't among this design's timed runs.", "check_against_measurements": {"summary": "No measurement of wetting was found for these crystals, so the values are unchecked. On insulating oxides and halides, the same method's changes were 0.73 J/m² off, against 0.84 for predicting none.", "properties": {}}, "warnings": ["This face's ending names its highest atoms, or an ionic crystal's highest cation, which needn't make up its whole outer plane."], "caution": "Some of these results are doubtful; see the notes after them.", "work_of_adhesion_J_per_m2": 1.03, "work_to_part_J_per_m2": 2.36, "work_to_part_before_sides_relax_J_per_m2": 2.7, "work_to_part_by_PET_MAD_J_per_m2": 2.08, "given_back_as_sides_relax_J_per_m2": {"film": 0.22, "ceramic": 0.12}, "contact_angle_degrees": 0, "metal_surface_energy_J_per_m2": 0.52, "ceramic_surface_energy_mean_of_both_faces_J_per_m2": 2.6, "first_layer_above_highest_ceramic_atom_angstrom": 1.72, "first_layer_to_nearest_ceramic_atom": {"In–Ti": {"least_angstrom": 2.83, "mean_angstrom": 2.89, "film_atoms": 12, "film_atoms_near_the_least": 12, "near_means_within_angstrom": 0.35}, "In–Si": {"least_angstrom": 2.72, "mean_angstrom": 3.16, "film_atoms": 12, "film_atoms_near_the_least": 5, "near_means_within_angstrom": 0.35}}, "in_the_top_angstrom_of_a_cell_of_the_bare_face": "5 Ti and 2 Si", "area_angstrom2": 122.1, "film_principal_strains": [0.0494, 0.0204], "angle_as_laid_between_film_shortest_in_plane_bond_and_face_shortest_repeat_degrees": 23.8, "k_mesh": [3, 2, 1], "crystals": ["Ti₅Si₃ is indexed in P63/mcm, with a = 7.432 Å, c = 5.100 Å, as DFT relaxed it. It started from the Crystallography Open Database's entry 1541130, which PET-MAD relaxed first."], "structure_relaxed_by_PET_MAD": {"cell_angstrom": [[5.95, 6.771, 0.0], [-12.077, 6.771, 0.0], [0.0, 0.0, 31.896]], "elements": ["Ti", "Ti", "Ti", "Ti", "Si", "Si", "Ti", "Ti", "Ti", "Ti", "Si", "Si", "Ti", "Ti", "Si", "Si", "Ti", "Ti", "Ti", "Ti", "Si", "Si", "Ti", "Ti", "Ti", "Ti", "Si", "Si", "Ti", "Ti", "Si", "Si", "Ti", "Ti", "Ti", "Ti", "Si", "Si", "Ti", "Ti", "Ti", "Ti", "Si", "Si", "Ti", "Ti", "Si", "Si", "Ti", "Ti", "Ti", "Ti", "Si", "Si", "Ti", "Ti", "Ti", "Ti", "Si", "Si", "Ti", "Ti", "Si", "Si", "Ti", "Ti", "Ti", "Ti", "Si", "Si", "Ti", "Ti", "Ti", "Ti", "Si", "Si", "Ti", "Ti", "Si", "Si", "Ti", "Ti", "Ti", "Ti", "Si", "Si", "Ti", "Ti", "Ti", "Ti", "Si", "Si", "Ti", "Ti", "Si", "Si", "In", "In", "In", "In", "In", "In", "In", "In", "In", "In", "In", "In", "In", "In", "In", "In", "In", "In", "In", "In", "In", "In", "In", "In", "In", "In", "In", "In", "In", "In", "In", "In", "In", "In", "In", "In", "In", "In", "In", "In", "In", "In", "In", "In", "In", "In", "In", "In"], "positions_angstrom": [[-6.569, 4.156, 16.628], [2.324, 4.145, 16.663], [-1.892, 4.122, 16.502], [-5.085, 10.87, 16.431], [-6.934, 6.645, 16.186], [2.155, 6.666, 16.115], [-4.281, 6.084, 16.439], [4.739, 6.052, 16.398], [-2.818, 8.97, 15.852], [0.23, 2.174, 15.786], [-10.837, 6.528, 15.743], [-1.832, 6.55, 15.73], [0.222, 8.306, 15.707], [-8.845, 8.288, 15.698], [-4.319, 3.706, 15.372], [-7.468, 10.45, 15.341], [-8.785, 5.22, 14.872], [0.224, 5.221, 14.811], [-2.68, 1.812, 14.862], [-5.79, 8.55, 14.878], [-1.197, 10.083, 14.244], [1.879, 3.31, 14.232], [-5.711, 5.55, 14.2], [3.294, 5.538, 14.165], [-2.726, 4.863, 13.808], [-5.818, 11.61, 13.795], [-0.711, 0.491, 13.945], [-3.77, 7.28, 13.976], [-1.201, 7.606, 13.504], [-10.223, 7.604, 13.498], [1.37, 7.187, 13.493], [-7.66, 7.171, 13.498], [-3.538, 9.619, 12.892], [-0.472, 2.844, 12.874], [-4.93, 2.862, 12.847], [-7.999, 9.618, 12.818], [-3.842, 12.097, 12.271], [-0.784, 5.329, 12.254], [-7.21, 4.919, 12.17], [1.798, 4.921, 12.16], [3.293, 7.607, 11.853], [-5.718, 7.609, 11.872], [-4.633, 5.184, 11.83], [4.377, 5.179, 11.816], [-2.721, 6.943, 11.526], [-11.73, 6.934, 11.519], [-1.327, 9.17, 11.425], [1.735, 2.396, 11.419], [-2.664, 3.892, 10.842], [-5.728, 10.663, 10.842], [0.312, 7.279, 10.842], [-8.702, 7.279, 10.842], [-1.046, 1.991, 10.234], [-4.109, 8.762, 10.234], [-2.729, 11.002, 10.189], [0.335, 4.232, 10.189], [-5.611, 3.558, 9.853], [-8.675, 10.329, 9.853], [-6.757, 5.976, 9.799], [2.257, 5.976, 9.799], [-4.151, 6.239, 9.484], [4.862, 6.239, 9.484], [-4.619, 12.629, 9.426], [-1.555, 5.858, 9.426], [2.596, 8.317, 8.8], [-6.418, 8.317, 8.8], [-1.872, 8.34, 8.846], [1.192, 1.57, 8.846], [-3.726, 3.977, 8.15], [-6.789, 10.748, 8.15], [-4.187, 10.36, 8.166], [-1.124, 3.589, 8.166], [-8.678, 6.296, 7.784], [0.336, 6.296, 7.784], [-1.553, 10.703, 7.892], [1.511, 3.932, 7.892], [-5.612, 5.69, 7.456], [3.402, 5.69, 7.456], [-1.098, 1.095, 7.441], [-4.162, 7.866, 7.441], [0.352, 9.311, 6.953], [-8.661, 9.311, 6.953], [-5.584, 12.683, 6.923], [-2.52, 5.912, 6.923], [1.961, 7.46, 6.247], [-7.053, 7.46, 6.247], [-2.552, 2.793, 6.05], [-5.615, 9.564, 6.05], [-2.42, 9.091, 6.084], [0.644, 2.32, 6.084], [-3.617, 11.328, 5.814], [-0.553, 4.557, 5.814], [-7.057, 4.899, 5.5], [1.957, 4.899, 5.5], [-4.392, 4.437, 5.65], [-7.456, 11.208, 5.65], [-6.029, 5.85, 18.909], [-2.931, 11.11, 18.249], [-4.779, 8.484, 17.97], [-7.425, 9.84, 18.045], [-5.513, 12.653, 18.684], [-8.957, 12.654, 18.914], [-10.423, 8.727, 18.371], [-7.755, 15.256, 18.013], [-11.904, 12.576, 17.818], [-14.708, 12.658, 18.861], [-10.351, 16.78, 18.12], [-0.97, 8.603, 18.333], [-1.84, 11.906, 21.14], [-4.458, 10.144, 20.897], [-7.289, 8.5, 20.868], [-4.23, 13.942, 21.07], [-7.103, 11.852, 21.205], [-10.186, 10.446, 20.905], [-7.301, 15.299, 21.02], [-10.633, 13.9, 21.0], [-13.001, 11.798, 21.143], [-10.162, 17.101, 21.13], [-13.538, 15.283, 21.145], [-4.293, 6.953, 21.154], [1.415, 11.959, 23.697], [-1.575, 10.266, 23.697], [-4.564, 8.574, 23.697], [-1.604, 13.652, 23.697], [-4.594, 11.959, 23.697], [-7.584, 10.266, 23.697], [-4.624, 15.345, 23.697], [-7.613, 13.652, 23.697], [-10.603, 11.959, 23.697], [-7.643, 17.037, 23.697], [-10.633, 15.345, 23.697], [-13.622, 13.652, 23.697], [-5.746, 6.881, 26.396], [-2.786, 11.959, 26.396], [-5.775, 10.266, 26.396], [-8.765, 8.574, 26.396], [-5.805, 13.652, 26.396], [-8.795, 11.959, 26.396], [-11.784, 10.266, 26.396], [-8.824, 15.345, 26.396], [-11.814, 13.652, 26.396], [-14.804, 11.959, 26.396], [0.234, 10.266, 26.396], [-2.756, 8.574, 26.396]]}, "structure_relaxed_by_DFT": {"cell_angstrom": [[5.95, 6.771, 0.0], [-12.077, 6.771, 0.0], [0.0, 0.0, 31.896]], "elements": ["Ti", "Ti", "Ti", "Ti", "Si", "Si", "Ti", "Ti", "Ti", "Ti", "Si", "Si", "Ti", "Ti", "Si", "Si", "Ti", "Ti", "Ti", "Ti", "Si", "Si", "Ti", "Ti", "Ti", "Ti", "Si", "Si", "Ti", "Ti", "Si", "Si", "Ti", "Ti", "Ti", "Ti", "Si", "Si", "Ti", "Ti", "Ti", "Ti", "Si", "Si", "Ti", "Ti", "Si", "Si", "Ti", "Ti", "Ti", "Ti", "Si", "Si", "Ti", "Ti", "Ti", "Ti", "Si", "Si", "Ti", "Ti", "Si", "Si", "Ti", "Ti", "Ti", "Ti", "Si", "Si", "Ti", "Ti", "Ti", "Ti", "Si", "Si", "Ti", "Ti", "Si", "Si", "Ti", "Ti", "Ti", "Ti", "Si", "Si", "Ti", "Ti", "Ti", "Ti", "Si", "Si", "Ti", "Ti", "Si", "Si", "In", "In", "In", "In", "In", "In", "In", "In", "In", "In", "In", "In", "In", "In", "In", "In", "In", "In", "In", "In", "In", "In", "In", "In", "In", "In", "In", "In", "In", "In", "In", "In", "In", "In", "In", "In", "In", "In", "In", "In", "In", "In", "In", "In", "In", "In", "In", "In"], "positions_angstrom": [[-6.6, 4.134, 16.586], [2.327, 4.132, 16.61], [-1.888, 4.099, 16.475], [-5.052, 10.862, 16.418], [-6.949, 6.648, 16.175], [2.142, 6.661, 16.105], [-4.286, 6.057, 16.416], [4.718, 6.031, 16.379], [-2.825, 8.948, 15.836], [0.228, 2.164, 15.784], [-10.851, 6.512, 15.715], [-1.841, 6.536, 15.724], [0.213, 8.298, 15.684], [-8.879, 8.281, 15.698], [-4.324, 3.687, 15.364], [-7.461, 10.428, 15.325], [-8.794, 5.21, 14.833], [0.214, 5.211, 14.769], [-2.678, 1.803, 14.854], [-5.78, 8.555, 14.846], [-1.216, 10.07, 14.215], [1.861, 3.3, 14.208], [-5.725, 5.531, 14.184], [3.289, 5.517, 14.15], [-2.737, 4.847, 13.779], [-5.827, 11.597, 13.766], [-0.702, 0.48, 13.949], [-3.762, 7.267, 13.973], [-1.2, 7.589, 13.487], [-10.221, 7.599, 13.475], [1.379, 7.18, 13.498], [-7.657, 7.168, 13.503], [-3.546, 9.609, 12.871], [-0.482, 2.836, 12.856], [-4.938, 2.851, 12.84], [-8.011, 9.608, 12.806], [-3.847, 12.091, 12.262], [-0.792, 5.32, 12.24], [-7.216, 4.916, 12.164], [1.793, 4.916, 12.154], [3.303, 7.608, 11.862], [-5.708, 7.606, 11.882], [-4.636, 5.171, 11.823], [4.372, 5.167, 11.806], [-2.73, 6.938, 11.519], [-11.741, 6.931, 11.513], [-1.321, 9.165, 11.426], [1.738, 2.391, 11.413], [-2.664, 3.892, 10.842], [-5.728, 10.663, 10.842], [0.312, 7.279, 10.842], [-8.702, 7.279, 10.842], [-1.046, 1.991, 10.234], [-4.109, 8.762, 10.234], [-2.729, 11.002, 10.189], [0.335, 4.232, 10.189], [-5.611, 3.558, 9.853], [-8.675, 10.329, 9.853], [-6.757, 5.976, 9.799], [2.257, 5.976, 9.799], [-4.151, 6.239, 9.484], [4.862, 6.239, 9.484], [-4.619, 12.629, 9.426], [-1.555, 5.858, 9.426], [2.596, 8.317, 8.8], [-6.418, 8.317, 8.8], [-1.872, 8.34, 8.846], [1.192, 1.57, 8.846], [-3.726, 3.977, 8.15], [-6.789, 10.748, 8.15], [-4.187, 10.36, 8.166], [-1.124, 3.589, 8.166], [-8.678, 6.296, 7.784], [0.336, 6.296, 7.784], [-1.553, 10.703, 7.892], [1.511, 3.932, 7.892], [-5.612, 5.69, 7.456], [3.402, 5.69, 7.456], [-1.098, 1.095, 7.441], [-4.162, 7.866, 7.441], [0.352, 9.311, 6.953], [-8.661, 9.311, 6.953], [-5.584, 12.683, 6.923], [-2.52, 5.912, 6.923], [1.961, 7.46, 6.247], [-7.053, 7.46, 6.247], [-2.552, 2.793, 6.05], [-5.615, 9.564, 6.05], [-2.42, 9.091, 6.084], [0.644, 2.32, 6.084], [-3.617, 11.328, 5.814], [-0.553, 4.557, 5.814], [-7.057, 4.899, 5.5], [1.957, 4.899, 5.5], [-4.392, 4.437, 5.65], [-7.456, 11.208, 5.65], [-6.05, 5.803, 18.878], [-2.934, 11.005, 18.295], [-4.842, 8.449, 17.885], [-7.417, 9.865, 17.982], [-5.495, 12.691, 18.636], [-8.95, 12.587, 18.908], [-10.498, 8.837, 18.439], [-7.779, 15.21, 17.966], [-11.898, 12.526, 17.785], [-14.713, 12.663, 18.826], [-10.345, 16.77, 18.083], [-0.942, 8.56, 18.297], [-1.85, 11.918, 21.13], [-4.439, 10.114, 20.941], [-7.224, 8.526, 20.808], [-4.189, 13.954, 21.042], [-7.017, 11.901, 21.208], [-10.134, 10.436, 21.024], [-7.318, 15.31, 21.0], [-10.649, 13.888, 20.965], [-12.98, 11.775, 21.119], [-10.146, 17.078, 21.104], [-13.592, 15.246, 21.1], [-4.311, 6.88, 21.141], [1.392, 11.966, 23.662], [-1.598, 10.273, 23.662], [-4.588, 8.58, 23.662], [-1.628, 13.658, 23.662], [-4.617, 11.966, 23.662], [-7.607, 10.273, 23.662], [-4.647, 15.351, 23.662], [-7.637, 13.658, 23.662], [-10.626, 11.966, 23.662], [-7.666, 17.044, 23.662], [-10.656, 15.351, 23.662], [-13.646, 13.658, 23.662], [-5.769, 6.888, 26.361], [-2.809, 11.966, 26.361], [-5.798, 10.273, 26.361], [-8.788, 8.58, 26.361], [-5.828, 13.658, 26.361], [-8.818, 11.966, 26.361], [-11.808, 10.273, 26.361], [-8.848, 15.351, 26.361], [-11.837, 13.658, 26.361], [-14.827, 11.966, 26.361], [0.21, 10.273, 26.361], [-2.779, 8.58, 26.361]]}, "work_of_adhesion_is_capped": "The calculated work to part is larger than the metal's own work of cohesion, so the work of adhesion is the latter. The work to part is the interface's, and a margin of under about 0.1 J/m² doesn't settle which would break first.", "notes_on_the_results": {"known_limit": "The work to part is the strained film's, while the metal's surface energy is the unstrained one. The contact angle, the cap on the work of adhesion and any interface energy therefore mix the two, and may be biased where the strain changes the film's area by over 5%, as it does in this cell. The size of that bias wasn't calculated. ", "warnings": ["The first layer's atoms have moved sideways against one another by 1.2 Å in rms, so that layer has turned or rearranged under the rest of the film, and the results are for that structure. In PET-MAD this placing takes 2.08 J/m² to part, against a median of 2.08 for all 16.", "Relaxed from where they part, the two sides would give 2.42 J/m². The work to part is less, since a side lies lower when it's relaxed as it was first made."]}, "run_times": ["search of a film's placings with PET-MAD (144 atoms): 188 s on 16 vCPUs (AMD EPYC).", "r²SCAN+rVV10 relaxation of a slab, 5 runs (48 to 144 atoms): 59 to 950 s each on 16 vCPUs (AMD EPYC, Intel Xeon)."]}